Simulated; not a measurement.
{"formula": "LaMnGa3", "space_group": "Pm-3m", "property": "magnetic ground state among collinear orders", "method": {"name": "r²SCAN", "program": "dft", "known_error": "On metals of V to Ni other than oxides and halides in our tests, it told rightly whether a magnet has a net moment or is an antiferromagnet in 82 of 96, made strong magnets' net moments 14% too large on average, and gave moments to 13 of 22 that have no magnetic order. Its competing phases and elements may have used any of our builds. Put on one zero, their energies agreed within 0.13 meV per atom in nine of ten, but about one magnetic run in fifty ended in another state."}, "notes": ["The moments are spins alone, and a site's is that within a sphere whose radius is about 0.4 of its atom's shortest bond.", "Plain r²SCAN's moments in the antiferromagnetic metals that we tested were about right where the measured ones are large, but 1 to 2 μB too high where those are about 2 μB or less. Plain r²SCAN also gives moments, small or large, to many metals that have no magnetic order."], "caution": "Some of these results are doubtful; see the notes after them.", "structure": {"cell": {"a": 4.673}, "sites": [["La", "1a", 0, 0, 0], ["Mn", "1b", 0.5, 0.5, 0.5], ["Ga", "3c", 0, 0.5, 0.5]], "relaxed_in": "r²SCAN", "starting_structure": "a calculated one from the Alexandria database"}, "values": {"magnetic_order": "antiferromagnetic", "kind_of_order_is_decided_in_this_method": true, "net_moment_μB_per_formula_unit": 0.0, "site_moments_μB": {"Mn": [2.35, -2.35]}, "list_of_orders": [{"order": "the ground state's order (spins opposed in all of the Mn–Mn pairs at 4.67 Å)", "energy_meV_per_magnetic_atom": -288}, {"order": "spins opposed in 2/3 of the Mn–Mn pairs at 4.67 Å", "energy_meV_per_magnetic_atom": -97}, {"order": "spins opposed in 1/3 of the Mn–Mn pairs at 4.67 Å", "energy_meV_per_magnetic_atom": -44}, {"order": "parallel spins", "energy_meV_per_magnetic_atom": 0}]}, "ground_state": {"method": "r²SCAN", "program": "dft", "energy_above_hull_meV_per_atom": 126}, "notes_on_the_results": {"notes": ["By their coarse meshes of k-points, the list's energies can be several meV off.", "Spins are opposed in all of the Mn–Mn pairs at 4.67 Å and in none at 6.61 Å. The spins form alternating (111) layers, 2.7 Å apart.", "This is the lowest state found from nine collinear starts. The list's distances and energies, per Mn, are from rougher runs with fewer k-points, on the structure relaxed from parallel spins. With the full k-points, and relaxed only where that promised a gain, this state lies 290 meV per Mn below parallel spins. Relaxing this order promised next to no gain, so its structure is the one to which the parallel start relaxed. The list leaves out the state without moments, which lies at +168."]}}